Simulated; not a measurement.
{"formula": "MgAlO(PO4)", "space_group": "P2_1/c", "property": "Seebeck coefficient against doping and temperature", "of": {"carriers": "electrons"}, "method": {"name": "Boltzmann equation at a constant relaxation time, on r²SCAN's bands with spin–orbit coupling", "program": "The DFT code and BoltzTraP2 26.3.1", "known_error": "In our only tests with gaps over 1 eV in r²SCAN, on three oxides and TiCoSb, whose gaps reach 2.2 eV, it fell short of all 14 measured coefficients, typically by a third. Our checks add no k-points between the lines that a note describes, so a value can occasionally be off by several times what they show, above all where many bands cross near an edge, as in a supercell."}, "notes": ["Each mass is that of one parabolic band with as many electrons and the same conductivity or Seebeck coefficient.", "The values without an axis are for grains of all orientations side by side. In so low a symmetry the axes are the conductivity's principal ones, which are found anew at each doping and temperature.", "While one sign of carrier conducts, the coefficient depends on how the relaxation time changes with energy, and not on its length. The second set of values has scattering in proportion to the density of states, which in doped crystals missed measurements by more, nearly always falling short, and sometimes had the wrong sign.", "The highest power factor is sought among the dopings of 10¹⁷ to 10²¹ per cm³ that give the coefficient the carriers' own sign, and leave the Fermi level within 0.5 eV of the gap.", "Doping only moves the Fermi level in the static crystal's bands, which is crude at 10²¹ per cm³. Phonon drag and polarons are left out, and whether the crystal can be so doped or so heated isn't calculated.", "The remaining notes are on the crystal's structure and ground state.", "The gap in r²SCAN is typically 20 to 30% too narrow, by our tests."], "structure": {"cell": {"a": 7.125, "b": 10.326, "c": 5.262, "beta": 90.31}, "sites": [["Mg", "4e", 0.0204, 0.1426, 0.0928], ["Al", "4e", 0.3597, 0.1705, 0.6758], ["P", "4e", 0.2208, 0.5936, 0.913], ["O", "4e", 0.0896, 0.685, 0.0598], ["O", "4e", 0.1164, 0.5397, 0.6797], ["O", "4e", 0.2712, 0.2099, 0.9727], ["O", "4e", 0.2781, 0.0166, 0.5916], ["O", "4e", 0.3957, 0.6672, 0.828]], "relaxed_in": "r²SCAN", "starting_structure": "a calculated one from the Materials Project"}, "values": {"net_doping_per_cm3": [1e+18, 1e+19, 1e+20, 1e+21], "seebeck_coefficient_microvolt_per_K": {"300 K": [-401, -211, -67, null], "600 K": [-491, -296, -122, null], "900 K": [-544, -348, -164, null]}, "seebeck_coefficient_with_scattering_by_density_of_states_microvolt_per_K": {"300 K": [-357, -170, -44, null], "600 K": [-445, -251, -87, null], "900 K": [-496, -300, -122, null]}, "seebeck_coefficient_by_axis_microvolt_per_K": {"best conducting": {"300 K": [null, null, -67, null], "600 K": [null, -296, -122, null], "900 K": [-544, -348, -164, null]}, "second": {"300 K": [null, -211, -67, null], "600 K": [-491, -296, -122, null], "900 K": [-545, -348, -164, null]}, "third": {"300 K": [-401, -210, -67, null], "600 K": [-491, -296, -122, null], "900 K": [-544, -347, -164, null]}}, "conductivity_over_relaxation_time_1e18_per_ohm_m_s": {"300 K": [0.057, 0.57, 5.5, null], "600 K": [0.056, 0.56, 5.4, null], "900 K": [0.055, 0.54, 5.3, null]}, "conductivity_over_relaxation_time_by_axis_1e18_per_ohm_m_s": {"best conducting": {"300 K": [null, null, 5.5, null], "600 K": [null, 0.56, 5.5, null], "900 K": [0.055, 0.55, 5.4, null]}, "second": {"300 K": [null, 0.57, 5.5, null], "600 K": [0.056, 0.56, 5.4, null], "900 K": [0.055, 0.55, 5.3, null]}, "third": {"300 K": [0.057, 0.56, 5.5, null], "600 K": [0.055, 0.55, 5.4, null], "900 K": [0.054, 0.54, 5.3, null]}}, "fermi_level_above_the_conduction_band_bottom_eV": {"300 K": [-0.05, 0.02, 0.15, null], "600 K": [-0.17, -0.04, 0.14, null], "900 K": [-0.3, -0.11, 0.12, null]}, "conductivity_mass_in_electron_masses": {"300 K": [0.49, 0.5, 0.51, null], "600 K": [0.51, 0.51, 0.52, null], "900 K": [0.52, 0.52, 0.53, null]}, "seebeck_mass_in_electron_masses": {"300 K": [0.49, 0.49, 0.49, null], "600 K": [0.49, 0.49, 0.5, null], "900 K": [0.49, 0.5, 0.5, null]}, "highest_power_factor_over_relaxation_time_1e10_W_per_m_K2_s": {"300 K": 2.9, "600 K": 8.1, "900 K": 15}, "doping_at_that_power_factor_per_cm3": {"300 K": 3e+19, "600 K": 8e+19, "900 K": 2e+20}, "seebeck_coefficient_at_that_power_factor_microvolt_per_K": {"300 K": -133, "600 K": -134, "900 K": -133}, "gap_of_these_bands_eV": 5.82}, "ground_state": {"method": "r²SCAN", "program": "dft", "energy_above_hull_meV_per_atom": 2, "magnetic_order": "none"}, "notes_on_the_results": {"notes": ["The bands have a gap of 5.82 eV, against a gap of 5.82 eV without spin–orbit coupling.", "Within 0.3 eV of their bottom, the conduction bands have minima at Γ (one valley).", "The sums count the calculated bands' states within 1.2 eV of the band edges, with BoltzTraP2's limit on the Fermi function's argument (fd._FD_XMAX) set to 60. For the second set, our script finds the mean squared velocity at each energy in bins of 0.005 meV, on up to eight randomly shifted k-meshes.", "BoltzTraP2 interpolated the bands from 431 k-points that symmetry leaves distinct, and misses further points near the edges by about 1 meV. The crystal's lattice planes lie up to 10.3 Å apart, so each k-point near a band edge was put on a line of 12 across the zone, at right angles to those planes. As a check, the sums were repeated with lines of half as many, and with a Fourier series that is smoother from one line to the next, each time with other random shifts. That changes the given tables of Seebeck coefficients and conductivities by 5% or less, with a coefficient's size taken as at least 86 μV/K and at most 500. Any that it changes by over 5%, or doesn't give, is null, as is an axis's coefficient wherever its conductivity is. So is any mass or power factor that rests on one, or itself changes by over 10%, or whose best doping isn't settled.", "A Seebeck coefficient is also null where the Fermi level would lie over 0.5 eV beyond the gap, which wasn't calculated."]}, "run_times": {"this_property": ["r²SCAN+SOC single point with band energies, 3 runs (32 atoms, 36 k-points): from 34 s (bands at 38 k-points) to 81 s (bands at 111 k-points) on 16 vCPUs (AMD EPYC), summing to 2.6 min.", "r²SCAN+SOC single point with band energies, 2 runs (32 atoms, 36 k-points, bands at 141 k-points): 3.2 to 3.6 min each on 16 vCPUs (Intel Xeon).", "BoltzTraP2, band interpolation and Boltzmann transport, 3 runs (32 atoms, 18 bands): from 29 s to 33 s (both of those: 431 irreducible k-points) on 4 vCPUs (AMD EPYC), summing to 93 s.", "BoltzTraP2, band interpolation and search for valleys (32 atoms, 18 bands, 155 irreducible k-points): 3 s on 4 vCPUs (AMD EPYC).", "Together these used 2.6 vCPU-hours."]}}